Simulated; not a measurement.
{"formula": "CaHf3Zr2N6", "space_group": "C2/m", "property": "electric field gradients and quadrupole couplings", "method": {"name": "r²SCAN", "program": "dft", "known_error": "In our tests on 74 crystals, 83 quadrupole couplings of various elements lay typically 10% from the measured ones, and within 25% four times in five, though small ones can be far off."}, "notes": ["The gradients are for atoms at rest. Vzz is the tensor's principal value of largest size. A coupling is the size of eQVzz/h, for the isotope's tabulated quadrupole moment Q (Stone, IAEA, INDC(NDS)-0833, 2021). A site's number counts its element's sites in the structure's order.", "Spin–orbit coupling is left out, which can move the gradients at and beside Hf. In our tests it moved some heavy elements' by next to nothing, and Bi's in Bi₂Se₃ by over half."], "caution": "Some of these results are doubtful; see the notes after them.", "values": {"sites": {"Ca": {"Vzz_1e21_V_per_m2": -1.1, "asymmetry": 0.27, "isotope": "43Ca", "quadrupole_coupling_size_MHz": 1.09, "highest_NQR_line_MHz": 0.231}, "Hf1": {"Vzz_1e21_V_per_m2": 13.1, "asymmetry": 0.43, "isotope": "177Hf", "quadrupole_coupling_size_MHz": 1064, "highest_NQR_line_MHz": 224}, "Hf2": {"Vzz_1e21_V_per_m2": -4.78, "asymmetry": 0.69, "isotope": "177Hf", "quadrupole_coupling_size_MHz": 390, "highest_NQR_line_MHz": 79.3}, "Zr": {"Vzz_1e21_V_per_m2": -1.4, "asymmetry": 0.25, "isotope": "91Zr", "quadrupole_coupling_size_MHz": 5.98, "highest_NQR_line_MHz": 1.77}, "N1": {"Vzz_1e21_V_per_m2": -0.29, "asymmetry": 0.32, "Vzz_axis": "along b", "isotope": "14N", "quadrupole_coupling_size_MHz": 0.144, "highest_NQR_line_MHz": 0.12}, "N2": {"Vzz_1e21_V_per_m2": -1.12, "asymmetry": 0.07, "Vzz_axis": "along its bonds to Ca and Hf", "isotope": "14N", "quadrupole_coupling_size_MHz": 0.552, "highest_NQR_line_MHz": 0.424}, "N3": {"Vzz_1e21_V_per_m2": 1.4, "asymmetry": 0.21, "Vzz_axis": "along its bonds to Hf and Zr", "isotope": "14N", "quadrupole_coupling_size_MHz": 0.692, "highest_NQR_line_MHz": 0.556}}}, "structure": {"cell": {"a": 14.216, "b": 3.228, "c": 6.53, "beta": 103.79}, "sites": [["Ca", "2a", 0, 0, 0], ["Hf", "2c", 0, 0, 0.5], ["Hf", "4i", 0.334, 0, 0.1691], ["Zr", "4i", 0.33, 0, 0.6592], ["N", "4i", 0.1616, 0, 0.5919], ["N", "4i", 0.1727, 0, 0.0781], ["N", "4i", 0.4985, 0, 0.2685]], "relaxed_in": "r²SCAN", "starting_structure": "a calculated one from the Alexandria database"}, "ground_state": {"method": "r²SCAN", "program": "dft", "energy_above_hull_meV_per_atom": 32, "magnetic_order": "none"}, "notes_on_the_results": {"notes": ["At N1, a coarser mesh of k-points changes the gradient by 10%.", "By Löwdin's projections, N1's p orbital along the axis of Vzz holds 1.42 electrons, and the two across it 1.41 each on average; N2's p orbital along the axis of Vzz holds 1.45 electrons, and the two across it 1.41 each on average; N3's p orbital along the axis of Vzz holds 1.40 electrons, and the two across it 1.45 each on average. These counts move charge from anions to cations, so they compare only between sites with like neighbours, and to about 0.03 electron. In our tests an imbalance of under 0.2 electron followed the gradient poorly.", "At Ca, Hf1, Hf2 and Zr, a coarser mesh of k-points may change the gradient by up to a quarter, or by 0.04 × 10²¹ V/m² where it is small."]}, "run_times": {"this_property": ["r²SCAN single point with electric field gradients, 2 runs (12 atoms): 14 s (600 k-points) and 27 s (1,440 k-points) on 16 vCPUs (AMD EPYC).", "r²SCAN single point (12 atoms, 600 k-points): 21 s on 16 vCPUs (AMD EPYC).", "Together these used 17 vCPU-minutes."]}}